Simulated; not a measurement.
{"formula": "Sr2Rh3CuSn4", "space_group": "P-4m2", "property": "Bader charges", "method": {"name": "r²SCAN, with Bader's analysis of the density", "program": "our DFT code", "known_error": "In our tests on over 100 crystals, our DFT code's and VASP's mean charges of an element differed by 0.01 e in the median, and by about 0.3 e at most, in perchlorates, where our DFT code's match a calculation with all the electrons."}, "notes": ["Sites are numbered by element in the order of the structure's list, and are given only where an element's atoms differ by 0.05 e or more.", "A Bader charge is not an oxidation state: in a salt it's usually smaller, and in an alloy it also counts how the atoms share the space.", "Our own script averages the atoms' charges, and gives any maximum of the density on a bond between two like atoms of a non-metal or metalloid to those atoms.", "Electrons between the atoms, as in an electride, count as an atom's unless the density has a maximum there.", "The values leave out spin–orbit coupling."], "values": {"mean_charges_e": {"Sr": 1.42, "Rh": -1.03, "Cu": -0.3, "Sn": 0.14}, "charges_of_unlike_sites_e": {"Rh1": -0.9, "Rh2": -1.1, "Sn1": 0.26, "Sn2": 0.26, "Sn3": 0.02}, "mean_basin_volumes_Å3": {"Sr": 19.1, "Rh": 24.4, "Cu": 17.7, "Sn": 23.5}}, "structure": {"cell": {"a": 4.615, "c": 10.478}, "sites": [["Sr", "2g", 0, 0.5, 0.2427], ["Rh", "1a", 0, 0, 0], ["Rh", "2g", 0, 0.5, 0.6277], ["Cu", "1b", 0.5, 0.5, 0], ["Sn", "1c", 0.5, 0.5, 0.5], ["Sn", "1d", 0, 0, 0.5], ["Sn", "2g", 0, 0.5, 0.8786]], "relaxed_in": "r²SCAN", "starting_structure": "a calculated one from the Alexandria database"}, "ground_state": {"method": "r²SCAN", "program": "our DFT code", "energy_above_hull_meV_per_atom": 42, "magnetic_order": "none"}, "run_times": {"this_property": ["Our DFT code, r²SCAN single point with Bader charges (10 atoms, 384 k-points): 47 s on 4 vCPUs (AMD EPYC)."]}}